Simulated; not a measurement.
{"series": "Ions by the loss of L from AuMeL (L neutral), in the gas", "what_changes": "the ligand L", "about": "These values are gathered from the members' own records, and the series may have further members that aren't given here. A pair of members is compared in the methods that have both. The methods disagree on it if two put it in opposite orders, each by more than any stated margin, and it's otherwise too close to tell if one is within that margin. Signs are counted likewise. A percentage is null where the mean size is within the margin. Agreement between methods doesn't show that they're right.", "quantities": [{"quantity": "the threshold at 0 K of dissociative ionisation, in eV", "methods_and_checks": ["A threshold is the least energy that an electron has to bring for the parts at rest, with no barrier or resonance calculated, and a negative one means that the step gives out energy. Single points in PySCF, in a triple-zeta basis with diffuse functions (quadruple zeta for CCSD(T)), on ωB97X-D3(BJ) structures, with a shared spin–orbit shift and, unless the value is vertical, zero-point energy. A member may never have been made. Each ion has the lowest form that any start reached. Other isomers weren't searched for, and may lie lower. The check that follows covers only the members that are marked as within it. On 16 measured thresholds of dissociative ionisation (of halomethanes, three hydrides and three carbonyls), ωB97M-V is off by a mean of 0.25 eV (2.1%), which passes the limit of 3% that was set beforehand, as do its trends."], "members": [{"member": "e⁻ + AuMe(C2H4) → AuMe⁺ + C2H4 + 2 e⁻ (L = C2H4, ethylene)", "ωB97M-V": 10.43, "PBE0-D3(BJ)": 10.59, "r²SCAN-D4": 10.77, "B2GP-PLYP-D3(BJ)": 10.69, "CCSD(T)": 10.62}, {"member": "e⁻ + AuMe(CO) → AuMe⁺ + CO + 2 e⁻ (L = CO, carbonyl)", "ωB97M-V": 10.62, "PBE0-D3(BJ)": 10.91, "r²SCAN-D4": 11.16, "B2GP-PLYP-D3(BJ)": 10.96, "CCSD(T)": 10.84}, {"member": "e⁻ + AuMe(N2) → AuMe⁺ + N2 + 2 e⁻ (L = N2, dinitrogen)", "ωB97M-V": 9.8, "PBE0-D3(BJ)": 9.99, "r²SCAN-D4": 10.21, "B2GP-PLYP-D3(BJ)": 10.1, "CCSD(T)": 10.04}, {"member": "e⁻ + AuMe(CNMe) → AuMe⁺ + CNMe + 2 e⁻ (L = CNMe, methyl isocyanide)", "ωB97M-V": 11.01, "PBE0-D3(BJ)": 11.26, "r²SCAN-D4": 11.45, "B2GP-PLYP-D3(BJ)": 11.36, "CCSD(T)": 11.26}, {"member": "e⁻ + AuMe(PF3) → AuMe⁺ + PF3 + 2 e⁻ (L = PF3, trifluorophosphine)", "ωB97M-V": 10.63, "PBE0-D3(BJ)": 10.85, "r²SCAN-D4": 11.07, "B2GP-PLYP-D3(BJ)": 10.97, "CCSD(T)": 10.9}, {"member": "e⁻ + AuMe(PH3) → AuMe⁺ + PH3 + 2 e⁻ (L = PH3, phosphine)", "ωB97M-V": 10.64, "PBE0-D3(BJ)": 10.83, "r²SCAN-D4": 10.99, "B2GP-PLYP-D3(BJ)": 10.98, "CCSD(T)": 10.89}, {"member": "e⁻ + AuMe(PMe3) → AuMe⁺ + PMe3 + 2 e⁻ (L = PMe3, trimethylphosphine)", "ωB97M-V": 11.19, "PBE0-D3(BJ)": 11.39, "r²SCAN-D4": 11.55, "B2GP-PLYP-D3(BJ)": 11.57, "CCSD(T)": 11.46}, {"member": "e⁻ + AuMe(NH3) → AuMe⁺ + NH3 + 2 e⁻ (L = NH3, ammine)", "ωB97M-V": 10.46, "PBE0-D3(BJ)": 10.59, "r²SCAN-D4": 10.73, "B2GP-PLYP-D3(BJ)": 10.72, "CCSD(T)": 10.72}], "agreement": {"margin": 0.05, "all methods": {"on_each_member's_sign": {"agree": 8, "disagree": 0}, "on_each_pair's_order": {"agree": 24, "disagree": 1, "too_close_to_tell": 3}}, "PBE0-D3(BJ) against ωB97M-V": {"on_each_member's_sign": {"agree": 8, "disagree": 0}, "on_each_pair's_order": {"agree": 24, "disagree": 0, "too_close_to_tell": 4}, "mean_difference": 0.204, "mean_absolute_difference_as_percent_of_the_mean_size": 1.9, "mean_absolute_difference_in_changes_between_members_as_percent_of_their_mean_size": 12.7}, "r²SCAN-D4 against ωB97M-V": {"on_each_member's_sign": {"agree": 8, "disagree": 0}, "on_each_pair's_order": {"agree": 24, "disagree": 0, "too_close_to_tell": 4}, "mean_difference": 0.394, "mean_absolute_difference_as_percent_of_the_mean_size": 3.7, "mean_absolute_difference_in_changes_between_members_as_percent_of_their_mean_size": 20.6}, "B2GP-PLYP-D3(BJ) against ωB97M-V": {"on_each_member's_sign": {"agree": 8, "disagree": 0}, "on_each_pair's_order": {"agree": 24, "disagree": 0, "too_close_to_tell": 4}, "mean_difference": 0.321, "mean_absolute_difference_as_percent_of_the_mean_size": 3.0, "mean_absolute_difference_in_changes_between_members_as_percent_of_their_mean_size": 10.7}, "CCSD(T) against ωB97M-V": {"on_each_member's_sign": {"agree": 8, "disagree": 0}, "on_each_pair's_order": {"agree": 24, "disagree": 0, "too_close_to_tell": 4}, "mean_difference": 0.244, "mean_absolute_difference_as_percent_of_the_mean_size": 2.3, "mean_absolute_difference_in_changes_between_members_as_percent_of_their_mean_size": 6.6}}}, {"quantity": "the threshold at 0 K of dissociative attachment, with the electron on what remains, in eV", "methods_and_checks": ["A threshold is the least energy that an electron has to bring for the parts at rest, with no barrier or resonance calculated, and a negative one means that the step gives out energy. Single points in PySCF, in a triple-zeta basis with diffuse functions (quadruple zeta for CCSD(T)), on ωB97X-D3(BJ) structures, with a shared spin–orbit shift and, unless the value is vertical, zero-point energy. A member may never have been made. Each ion has the lowest form that any start reached. Other isomers weren't searched for, and may lie lower. Thresholds of attachment aren't checked against measurements."], "members": [{"member": "e⁻ + AuMe(C2H4) → AuMe⁻ + C2H4 (L = C2H4, ethylene)", "ωB97M-V": 0.67, "PBE0-D3(BJ)": 0.64, "r²SCAN-D4": 0.63, "B2GP-PLYP-D3(BJ)": 0.67, "CCSD(T)": 0.54}, {"member": "e⁻ + AuMe(CO) → AuMe⁻ + CO (L = CO, carbonyl)", "ωB97M-V": 0.86, "PBE0-D3(BJ)": 0.97, "r²SCAN-D4": 1.03, "B2GP-PLYP-D3(BJ)": 0.94, "CCSD(T)": 0.76}, {"member": "e⁻ + AuMe(N2) → AuMe⁻ + N2 (L = N2, dinitrogen)", "ωB97M-V": 0.04, "PBE0-D3(BJ)": 0.05, "r²SCAN-D4": 0.08, "B2GP-PLYP-D3(BJ)": 0.08, "CCSD(T)": -0.04}, {"member": "e⁻ + AuMe(CNMe) → AuMe⁻ + CNMe (L = CNMe, methyl isocyanide)", "ωB97M-V": 1.25, "PBE0-D3(BJ)": 1.32, "r²SCAN-D4": 1.32, "B2GP-PLYP-D3(BJ)": 1.34, "CCSD(T)": 1.18}, {"member": "e⁻ + AuMe(PF3) → AuMe⁻ + PF3 (L = PF3, trifluorophosphine)", "ωB97M-V": 0.87, "PBE0-D3(BJ)": 0.9, "r²SCAN-D4": 0.94, "B2GP-PLYP-D3(BJ)": 0.96, "CCSD(T)": 0.82}, {"member": "e⁻ + AuMe(PH3) → AuMe⁻ + PH3 (L = PH3, phosphine)", "ωB97M-V": 0.88, "PBE0-D3(BJ)": 0.89, "r²SCAN-D4": 0.85, "B2GP-PLYP-D3(BJ)": 0.96, "CCSD(T)": 0.81}, {"member": "e⁻ + AuMe(PMe3) → AuMe⁻ + PMe3 (L = PMe3, trimethylphosphine)", "ωB97M-V": 1.43, "PBE0-D3(BJ)": 1.45, "r²SCAN-D4": 1.42, "B2GP-PLYP-D3(BJ)": 1.55, "CCSD(T)": 1.38}, {"member": "e⁻ + AuMe(NH3) → AuMe⁻ + NH3 (L = NH3, ammine)", "ωB97M-V": 0.7, "PBE0-D3(BJ)": 0.64, "r²SCAN-D4": 0.6, "B2GP-PLYP-D3(BJ)": 0.7, "CCSD(T)": 0.64}], "agreement": {"margin": 0.05, "all methods": {"on_each_member's_sign": {"agree": 7, "disagree": 0, "too_close_to_tell": 1}, "on_each_pair's_order": {"agree": 24, "disagree": 1, "too_close_to_tell": 3}}, "PBE0-D3(BJ) against ωB97M-V": {"on_each_member's_sign": {"agree": 7, "disagree": 0, "too_close_to_tell": 1}, "on_each_pair's_order": {"agree": 24, "disagree": 0, "too_close_to_tell": 4}, "mean_difference": 0.02, "mean_absolute_difference_as_percent_of_the_mean_size": 5.1, "mean_absolute_difference_in_changes_between_members_as_percent_of_their_mean_size": 13.4}, "r²SCAN-D4 against ωB97M-V": {"on_each_member's_sign": {"agree": 7, "disagree": 0, "too_close_to_tell": 1}, "on_each_pair's_order": {"agree": 24, "disagree": 0, "too_close_to_tell": 4}, "mean_difference": 0.0213, "mean_absolute_difference_as_percent_of_the_mean_size": 7.9, "mean_absolute_difference_in_changes_between_members_as_percent_of_their_mean_size": 21.2}, "B2GP-PLYP-D3(BJ) against ωB97M-V": {"on_each_member's_sign": {"agree": 7, "disagree": 0, "too_close_to_tell": 1}, "on_each_pair's_order": {"agree": 24, "disagree": 0, "too_close_to_tell": 4}, "mean_difference": 0.0625, "mean_absolute_difference_as_percent_of_the_mean_size": 7.5, "mean_absolute_difference_in_changes_between_members_as_percent_of_their_mean_size": 10.9}, "CCSD(T) against ωB97M-V": {"on_each_member's_sign": {"agree": 7, "disagree": 0, "too_close_to_tell": 1}, "on_each_pair's_order": {"agree": 24, "disagree": 0, "too_close_to_tell": 4}, "mean_difference": -0.0762, "mean_absolute_difference_as_percent_of_the_mean_size": 9.1, "mean_absolute_difference_in_changes_between_members_as_percent_of_their_mean_size": 6.6}}}, {"quantity": "the threshold at 0 K of dissociative attachment, with the electron on what is lost, in eV", "methods_and_checks": ["A threshold is the least energy that an electron has to bring for the parts at rest, with no barrier or resonance calculated, and a negative one means that the step gives out energy. Single points in PySCF, in a triple-zeta basis with diffuse functions (quadruple zeta for CCSD(T)), on ωB97X-D3(BJ) structures, with a shared spin–orbit shift and, unless the value is vertical, zero-point energy. A member may never have been made. Each ion has the lowest form that any start reached. Other isomers weren't searched for, and may lie lower. Thresholds of attachment aren't checked against measurements."], "members": [{"member": "e⁻ + AuMe(CNMe) → AuMe + CNMe⁻ (as loosely held pieces) (L = CNMe, methyl isocyanide)", "note": "CNMe⁻ has 1 stretched or broken N–C bond (3.40 Å). Without the long bond, its pieces are CN (Hirshfeld charge -0.92) and CH3 (Hirshfeld charge -0.08). So this value isn't comparable with an intact ion's.", "ωB97M-V": 2.05, "PBE0-D3(BJ)": 2.25, "r²SCAN-D4": 2.08, "B2GP-PLYP-D3(BJ)": 2.06, "CCSD(T)": 1.94}, {"member": "e⁻ + AuMe(PF3) → AuMe + PF3⁻ (L = PF3, trifluorophosphine)", "ωB97M-V": 1.8, "PBE0-D3(BJ)": 1.73, "r²SCAN-D4": 1.78, "B2GP-PLYP-D3(BJ)": 1.84, "CCSD(T)": 1.87}], "agreement": {"margin": 0.05, "all methods": {"on_each_member's_sign": {"agree": 2, "disagree": 0}, "on_each_pair's_order": {"agree": 1, "disagree": 0}}, "PBE0-D3(BJ) against ωB97M-V": {"on_each_member's_sign": {"agree": 2, "disagree": 0}, "on_each_pair's_order": {"agree": 1, "disagree": 0}, "mean_difference": 0.065, "mean_absolute_difference_as_percent_of_the_mean_size": 7.0, "mean_absolute_difference_in_changes_between_members_as_percent_of_their_mean_size": 108.0}, "r²SCAN-D4 against ωB97M-V": {"on_each_member's_sign": {"agree": 2, "disagree": 0}, "on_each_pair's_order": {"agree": 1, "disagree": 0}, "mean_difference": 0.005, "mean_absolute_difference_as_percent_of_the_mean_size": 1.3, "mean_absolute_difference_in_changes_between_members_as_percent_of_their_mean_size": 20.0}, "B2GP-PLYP-D3(BJ) against ωB97M-V": {"on_each_member's_sign": {"agree": 2, "disagree": 0}, "on_each_pair's_order": {"agree": 1, "disagree": 0}, "mean_difference": 0.025, "mean_absolute_difference_as_percent_of_the_mean_size": 1.3, "mean_absolute_difference_in_changes_between_members_as_percent_of_their_mean_size": 12.0}, "CCSD(T) against ωB97M-V": {"on_each_member's_sign": {"agree": 2, "disagree": 0}, "on_each_pair's_order": {"agree": 1, "disagree": 0}, "mean_difference": -0.02, "mean_absolute_difference_as_percent_of_the_mean_size": 4.7, "mean_absolute_difference_in_changes_between_members_as_percent_of_their_mean_size": 72.0}}}]}